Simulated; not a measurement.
{"material": "rutile TiO₂ with 1 Ca for Ti and 1 O vacancy in 8 formula units, in the lowest arrangement found, stress-free", "wanted": "its energy against competing phases", "series": ["rutile TiO₂ with 1 M for Ti and 1 O vacancy in 8 formula units, in the lowest arrangement found, stress-free: M changes", "rutile TiO₂ with n times 1 Ca for Ti and 1 O vacancy, in the lowest arrangement found, stress-free: the share changes", "rutile TiO₂ with 1 Ca for Ti in 8 formula units, made neutral, in the lowest arrangement found, stress-free: what makes it neutral changes"], "method": "Plane-wave PAW DFT in VASP 6.6.1 (a patched build, r10 and r13), at 0 K and without spin, in a neutral periodic cell, Ti₇CaO₁₅. It has a cutoff of 600 eV, mostly the GW potentials, a correction for Pulay stress, and 16 k-points, moved a quarter of a step off Γ. The learned potential PET-MAD relaxed all 5 distinct arrangements of the added and missing atoms. It then searched for distortions from 184 shaken starts, and PBEsol relaxed its lowest 2 minima and went on from the lowest. The arrangements had two searches, of which the second and longer favoured symmetric ones, and replaced the first only if PBEsol put it 3 meV per formula unit lower. Each functional relaxed the atoms and the lattice itself, and went on downhill wherever a vibration at Γ was unstable, alone or with a strain, whose stiffness was taken from the learned potential. So only distortions with this cell's period were tried. PBEsol had put another form of the rutile cell, with 4.9% less volume, within 20 meV per formula unit of its own, so r²SCAN+rVV10 and the LDA then relaxed it too. Since the functionals then had different forms of the rutile cell, r²SCAN+rVV10, PBEsol and the LDA each relaxed another functional's form too. That gave no minimum of this phase over 0.5 meV per formula unit below the one that each functional already had, which may be such a form itself. Each functional's values are for the lowest minimum of this phase that it reached, to within 0.5 meV per formula unit, and any force constants that it takes from PBEsol are for PBEsol's own relaxation of that form or of its start. Each other phase has its own search and relaxations, in a cell and on a k-mesh of its own. The α-PbO₂-type and brookite cells had no test of their vibrations in DFT. For the brookite cell, each functional relaxed PBEsol's lowest form and at least one other, which PBEsol put within 20 meV per formula unit of its lowest, or within 5 meV for each 1% less volume, and which was over 2% denser or the first search's lowest. Each kept its own lowest that was still that phase. In r²SCAN+rVV10 and the LDA the kept form came from a start that PBEsol had put higher. The other functionals then relaxed each such form too, and took it if it was lower and still that phase. PBEsol had put another form of the anatase cell, with 11.4% less volume, within 30 meV per formula unit of its own, so r²SCAN+rVV10 and the LDA then relaxed it too. Since the functionals then had different forms of the anatase cell, PBEsol relaxed another functional's form too. That gave no minimum of this phase over 0.5 meV per formula unit below the one that each functional already had, which may be such a form itself. Each functional's values are for the lowest minimum of this phase that it reached, to within 0.5 meV per formula unit, and any force constants that it takes from PBEsol are for PBEsol's own relaxation of that form or of its start. HSE06's energies are for the r²SCAN+rVV10 structures, as PBEsol's on a fine k-mesh plus the hybrid's change from it on a coarse one. For the anatase and brookite cells it has the lower of two: on the form that r²SCAN+rVV10 kept, and on that functional's relaxation of the one that PBEsol had chosen.", "definitions": "A formula unit is that of the undoped host, TiO₂, with its share of any added or missing atoms. Energies have no zero-point or thermal part, and no surfaces. A cell's framework is the bonds of the cations on Ti's sites, up to 1.3 times each one's mean length. The cell counts as its phase while it keeps most of the ideal framework's bonds, gains few others, and keeps roughly its shape, so it may be tilted, distorted, or rebuilt around a dopant. Coordinations are Hoppe's effective ones.", "known_errors": ["Against measurements, where the first method is judged by marks that were set beforehand.", "The enthalpy from undoped rutile to anatase, brookite and α-PbO₂-type TiO₂, in r²SCAN+rVV10, PBEsol, the LDA and HSE06: 3 changes are off by 169%, 287%, 240% and 305% of their mean size (mark 50%); the sign is right in 0, 0, 0 and 0 of 3 (mark 100%). That misses.", "Every method here puts undoped anatase, brookite and α-PbO₂-type TiO₂ below rutile, though all three are measured to lie above it.", "In four cases, finer k-meshes moved these energies by up to 1.5 meV per formula unit (6% of that difference), and HSE06's by up to 4 meV (1% of that one).", "A doped cell is one arrangement, and not an average over them. So the arrangement, and the cell's shape, can decide the sign of a change, and of a trend with the share.", "The learned potential slightly favours polar forms. Of the first 135 cells that were searched again from another seed, two ended lower, by 1 and 4 meV per formula unit. "], "doubts": ["Some of these results are doubtful; see the notes after them."], "the anatase phase's energy over the rutile one's, in meV per formula unit": {"r²SCAN+rVV10": -57.4, "PBEsol": -74.5, "LDA": -74.3, "HSE06": -100.5, "methods_agree_on_the_sign": "yes"}, "the α-PbO₂-type phase's energy over the rutile one's, in meV per formula unit": {"r²SCAN+rVV10": -88.9, "PBEsol": -51.2, "LDA": -87.2, "HSE06": -31.2, "methods_agree_on_the_sign": "yes"}, "the brookite phase's energy over the rutile one's, in meV per formula unit": {"r²SCAN+rVV10": -38.4, "PBEsol": -44.9, "LDA": -50.8, "HSE06": -61.8, "methods_agree_on_the_sign": "yes"}, "changes": {"from": "rutile TiO₂, stress-free", "the anatase phase's energy over the rutile one's, in meV per formula unit": {"r²SCAN+rVV10": -53.1, "PBEsol": -11.7, "LDA": -39.7, "HSE06": -9.2, "methods_agree_on_the_sign": "yes"}, "the α-PbO₂-type phase's energy over the rutile one's, in meV per formula unit": {"r²SCAN+rVV10": -62.3, "PBEsol": -28.8, "LDA": -58.7, "HSE06": -25.0, "methods_agree_on_the_sign": "yes"}, "the brookite phase's energy over the rutile one's, in meV per formula unit": {"r²SCAN+rVV10": -22.7, "PBEsol": -3.6, "LDA": -19.4, "HSE06": -21.0, "methods_agree_on_the_sign": "yes"}}, "each_phase_in_r²SCAN+rVV10": {"rutile": {"space_group": "Cm", "a_b_c_A": [4.745, 4.745, 3.028], "volume_per_formula_unit_A3": 33.91, "mean_bond_A_and_coordination": {"Ti": [1.905, 5.0], "Ca": [2.279, 5.9]}, "framework's_bonds": {"ideal": 45, "lost": 2, "new": 0}, "largest_shift_from_an_ideal_site_A": 0.44, "HSE06_gap_eV": 4.0}, "anatase": {"space_group": "P1", "a_b_c_A": [3.705, 3.393, 10.31], "volume_per_formula_unit_A3": 32.01, "mean_bond_A_and_coordination": {"Ti": [1.926, 5.2], "Ca": [2.348, 7.8]}, "framework's_bonds": {"ideal": 45, "lost": 2, "new": 6}, "largest_shift_from_an_ideal_site_A": 1.66, "HSE06_gap_eV": 4.19}, "α-PbO₂-type": {"space_group": "P1", "a_b_c_A": [4.671, 5.355, 5.029], "volume_per_formula_unit_A3": 31.25, "mean_bond_A_and_coordination": {"Ca": [2.374, 6.3], "Ti": [1.925, 5.2]}, "framework's_bonds": {"ideal": 45, "lost": 1, "new": 5}, "largest_shift_from_an_ideal_site_A": 1.03, "HSE06_gap_eV": 4.23}, "brookite": {"space_group": "P1", "a_b_c_A": [9.521, 5.515, 5.187], "volume_per_formula_unit_A3": 33.98, "mean_bond_A_and_coordination": {"Ti": [1.927, 5.4], "Ca": [2.273, 5.3]}, "framework's_bonds": {"ideal": 45, "lost": 0, "new": 1}, "largest_shift_from_an_ideal_site_A": 0.58, "HSE06_gap_eV": 4.2}}, "notes_on_the_results": {"doubts": ["The rutile cell ends in another form in the LDA than in r²SCAN+rVV10 and PBEsol, so their values are for different structures, in which some distances differ by about 1.1 Å or more, even at one volume.", "The anatase cell ends in another form in PBEsol than in r²SCAN+rVV10 and the LDA, so their values are for different structures, in which some distances differ by about 1.5 Å or more, even at one volume.", "From some starts the learned potential relaxed the anatase cell into another structure, which it put about 65 meV per formula unit lower, so that cell is probably only metastable.", "The anatase cell may be better seen as another phase, since in r²SCAN+rVV10 2 of its Ti's octahedra have twisted into trigonal prisms.", "The anatase cell may be better seen as another phase, since in the LDA 1 of its Ti's octahedra has twisted into a trigonal prism.", "The anatase cell is partly rebuilt, since in r²SCAN+rVV10 and the LDA its framework has 6 bonds that the ideal phase lacks.", "The anatase cell is at the edge of what counts as that phase, since in r²SCAN+rVV10 and the LDA its bonds or its shape have changed by more than the search itself allowed.", "The functionals end in different forms of the anatase cell, whose framework's bonds number 49 in r²SCAN+rVV10, 45 in PBEsol and 49 in the LDA.", "The α-PbO₂-type cell is partly rebuilt, since its framework has 5 bonds that the ideal phase lacks.", "The brookite cell ends in another form in PBEsol than in r²SCAN+rVV10 and the LDA, so their values are for different structures, in which some distances differ by about 1.2 Å or more, even at one volume.", "The brookite cell is partly rebuilt, since in r²SCAN+rVV10, PBEsol and the LDA its framework has 1 bond that the ideal phase lacks.", "HSE06's energy for the anatase cell isn't for the form that r²SCAN+rVV10 kept, but for another of that functional's relaxed forms, which HSE06 puts 86 meV per formula unit lower.", "HSE06's energy for the brookite cell isn't for the form that r²SCAN+rVV10 kept, but for another of that functional's relaxed forms, which HSE06 puts 18 meV per formula unit lower."]}, "run_times": ["a search with the learned potential PET-MAD, 4 runs (23 atoms): 104 to 153 s each on 16 vCPUs (AMD EPYC).", "a search with the learned potential PET-MAD, 4 runs (23 atoms): 134 to 247 s each on 32 vCPUs (AMD EPYC, Intel Xeon).", "PBEsol relaxation in VASP, 21 runs (23 atoms): 89 to 927 s each on 16 vCPUs (AMD EPYC, Intel Xeon).", "PBEsol forces on displaced atoms in VASP, 18 runs (23 atoms): 589 to 1,901 s each on 16 vCPUs (AMD EPYC, Intel Xeon).", "r²SCAN+rVV10 relaxation in VASP, 12 runs (23 atoms): 349 to 1,631 s each on 16 vCPUs (AMD EPYC, Intel Xeon).", "PBEsol permittivity and Born charges by perturbation theory in VASP, 5 runs (23 atoms): 570 to 1,341 s each on 16 vCPUs (AMD EPYC, Intel Xeon).", "r²SCAN+rVV10 forces on displaced atoms in VASP, 16 runs (23 atoms): 533 to 1,198 s each on 16 vCPUs (AMD EPYC, Intel Xeon).", "LDA relaxation in VASP, 12 runs (23 atoms): 71 to 556 s each on 16 vCPUs (AMD EPYC, Intel Xeon).", "LDA forces on displaced atoms in VASP, 15 runs (23 atoms): 172 to 1,869 s each on 16 vCPUs (AMD EPYC, Intel Xeon).", "r²SCAN+rVV10 relaxation under constant forces in VASP, 2 runs (23 atoms): 1,144 to 1,368 s each on 16 vCPUs (AMD EPYC).", "r²SCAN+rVV10 levels on a fine mesh in VASP (23 atoms): 475 s on 16 vCPUs (AMD EPYC).", "PBEsol relaxation under constant forces in VASP, 2 runs (23 atoms): 191 to 292 s each on 16 vCPUs (Intel Xeon).", "PBEsol levels on a fine mesh in VASP, 7 runs (23 atoms): 164 to 426 s each on 16 vCPUs (AMD EPYC, Intel Xeon).", "LDA permittivity and Born charges by perturbation theory in VASP (23 atoms): 958 s on 16 vCPUs (Intel Xeon).", "LDA relaxation under constant forces in VASP, 2 runs (23 atoms): 242 to 324 s each on 16 vCPUs (AMD EPYC).", "LDA levels on a fine mesh in VASP (23 atoms): 299 s on 16 vCPUs (AMD EPYC).", "HSE06 single point in VASP, 6 runs (23 atoms): 457 to 770 s each on 32 vCPUs (AMD EPYC, Intel Xeon).", "dielectric-dependent hybrid single point in VASP (23 atoms): 514 s on 32 vCPUs (Intel Xeon).", "a relaxation with the learned potential PET-MAD (23 atoms): 41 s on 8 vCPUs (Intel Xeon)."]}